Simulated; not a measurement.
{"formula": "MgGeTeO6", "space_group": "P-31c", "property": "band gap under pressure", "method": {"name": "r²SCAN, from cells of slightly less and more volume with the shape and atoms relaxed, at 0 K", "program": "dft", "known_error": "In our tests of r²SCAN on nine mostly stiff crystals without moments, the gap's dE/d ln V was on average 1.0 eV from the measured one and its dE/dP 7 meV per GPa, though a soft crystal's error per GPa can be many times that."}, "notes": ["The slopes leave out spin–orbit coupling, which can change them.", "The remaining notes are on the crystal's structure and ground state.", "The gap in r²SCAN is typically 20 to 30% too narrow, by our tests."], "values": {"gap_slope_with_pressure_meV_per_GPa": 38.4, "gap_slope_with_log_volume_eV": -4.91, "least_direct_gap_slope_with_log_volume_eV": -4.8, "hydrostatic_bulk_modulus_GPa": 128}, "structure": {"cell": {"a": 4.969, "c": 9.096}, "sites": [["Mg", "2b", 0, 0, 0], ["Ge", "2c", "1/3", "2/3", 0.25], ["Te", "2d", "2/3", "1/3", 0.25], ["O", "12i", 0.0045, 0.359, 0.1354]], "relaxed_in": "r²SCAN", "starting_structure": "a calculated one from the Alexandria database"}, "ground_state": {"method": "r²SCAN", "program": "dft", "energy_above_hull_meV_per_atom": 0, "band_gap_eV": 3.54, "band_gap_with_spin_orbit_eV": 3.55, "magnetic_order": "none"}, "notes_on_the_results": {"notes": ["With 2% less and more volume (steps of 0.02 in ln V), and the shape and atoms relaxed, the pressure changes by +2.68 and −2.44 GPa, which is a bulk modulus of 128 GPa. Each 1% of volume changes a by 0.20% and c by 0.60%.", "The r²SCAN gap changes by +98 meV when squeezed and by −98 meV when stretched, so dE/d ln V is −4.91 eV and dE/dP is 38.4 meV per GPa.", "The least direct gap changes by +96 meV when squeezed and by −96 meV when stretched, so its dE/d ln V is −4.80 eV and its dE/dP is 37.5 meV per GPa."]}, "run_times": {"this_property": ["r²SCAN relaxation in a fixed cell, 5 runs (18 atoms, 256 k-points): from 8 s (1 step) to 17 s (4 steps) on 16 vCPUs (AMD EPYC), summing to 54 s.", "r²SCAN single point with band energies, 3 runs (18 atoms, 75 k-points, bands at 26 k-points): 9 s each on 4 vCPUs (AMD EPYC), summing to 27 s.", "Together these used 16 vCPU-minutes."]}}